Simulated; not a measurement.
{"formula": "SrLa2Co3O9", "space_group": "P-1", "property": "magnetic ground state among collinear orders", "method": {"name": "r²SCAN+U (U = 2.3 eV on Co)", "program": "dft", "known_error": "On oxides and halides with a U in our tests, it told rightly whether a magnet has a net moment or is an antiferromagnet in 158 of 184, missed measured ordered moments by 0.3 μB on average, and gave an order to 10 of 11 that really have none. Its competing phases and elements may have used any of our builds. Put on one zero, their energies agreed within 0.13 meV per atom in nine of ten, but about one magnetic run in fifty ended in another state."}, "notes": ["The moments are spins alone, and a site's is that within a sphere whose radius is about 0.4 of its atom's shortest bond.", "A label such as Co2 counts that element's sites, in the structure's order.", "In our tests on oxides, the gap in r²SCAN with a U missed measured ones by 0.5 eV on average, and was about as often too wide as too narrow.", "With a U, an order of the d orbitals can distort a crystal far more than it really does."], "caution": "Some of these results are doubtful; see the notes after them.", "values": {"magnetic_order": "ferromagnetic", "kind_of_order_is_decided_in_this_method": false, "net_moment_μB_per_formula_unit": 7.0, "magnetisation_T": 0.48, "site_moments_μB": {"Co2": 2.83, "Co1": 0.24, "Co3": 1.39, "Co4": 2.84, "O2": 0.17, "O4": 0.11, "O8": 0.09, "O6": 0.09, "O5": 0.08, "O7": 0.06, "O3": 0.06, "O9": 0.05, "O1": 0.04}, "list_of_orders": [{"order": "spins opposed in none of the Co–Co pairs at 3.78 Å, none at 3.88 Å and 1/4 at 5.39 Å (1.4 to 2.8 μB on only 5/6 of the Co)", "energy_meV_per_magnetic_atom": -83}, {"order": "spins opposed in half of the Co–Co pairs at 3.78 Å, half at 3.88 Å and 3/4 at 5.39 Å (1.0 to 2.8 μB on only 5/6 of the Co)", "energy_meV_per_magnetic_atom": -58}, {"order": "spins opposed in 1/3 of the Co–Co pairs at 3.78 Å, 1/3 at 3.88 Å and 1/3 at 5.39 Å", "energy_meV_per_magnetic_atom": -57}, {"order": "spins opposed in half of the Co–Co pairs at 3.78 Å, half at 3.88 Å and 1/4 at 5.39 Å (1.1 to 2.8 μB on only 5/6 of the Co)", "energy_meV_per_magnetic_atom": -54}, {"order": "parallel spins", "energy_meV_per_magnetic_atom": 0}]}, "structure": {"cell": {"a": 5.428, "b": 5.458, "c": 13.2, "alpha": 89.03, "beta": 88.75, "gamma": 60.77}, "sites": [["Sr", "2i", 0.0022, 0.0016, 0.2469], ["La", "2i", 0.3323, 0.3342, 0.5863], ["La", "2i", 0.3341, 0.3343, 0.0835], ["Co", "1a", 0, 0, 0], ["Co", "1b", 0, 0, 0.5], ["Co", "2i", 0.3341, 0.3334, 0.3337], ["Co", "2i", 0.3351, 0.3307, 0.8339], ["O", "2i", 0.0133, 0.4593, 0.2548], ["O", "2i", 0.1219, 0.2143, 0.9154], ["O", "2i", 0.1318, 0.6471, 0.4192], ["O", "2i", 0.2098, 0.1204, 0.4198], ["O", "2i", 0.219, 0.6624, 0.9229], ["O", "2i", 0.3298, 0.8921, 0.0806], ["O", "2i", 0.3494, 0.7791, 0.582], ["O", "2i", 0.4685, 0.5408, 0.2515], ["O", "2i", 0.4681, 0.9847, 0.7455]], "relaxed_in": "r²SCAN+U (U = 2.3 eV on Co)", "starting_structure": "a calculated one from the Materials Project"}, "ground_state": {"method": "r²SCAN+U", "program": "dft", "energy_above_hull_meV_per_atom": 10}, "notes_on_the_results": {"notes": ["Opposed spins lay about as low or lower in the rougher runs, and that order may not have been relaxed in the structure by which parallel spins then gained, so the kind of order isn't decided.", "By their coarse meshes of k-points, the list's energies can be several meV off.", "The crystal's relaxation began in space group C2/m with 30 atoms in the primitive cell, and didn't keep that symmetry.", "The pairs that O bridges at over 140° are Co–O–Co at 3.79 Å (164 to 168°) and 3.88 Å (162 to 169°).", "This is the lowest state found from 43 collinear starts. The list's distances and energies, per magnetic atom, are from rougher runs with fewer k-points, on one structure from earlier in the search, far from the final one. With the two compared states relaxed and with the full k-points, the best other state lies 11.5 meV per magnetic atom higher. The list leaves out further states, from −51 up. In the list, the state at 0 is a metal. The atoms that count as magnetic here are 5/6 of the Co.", "Parallel spins gain 13.3 meV per magnetic atom by a distortion that changes the crystal's symmetry, to which an opposed order led, and the comparison allows for that.", "The electrons with a U may settle in several states, and this is the lowest that a search found in this cell. The orbitals with a U have less symmetry than the starting structure, and the atoms were free to follow. A run that starts from free atoms' orbitals, with high parallel spins, ends instead in a metal. Before DFT's relaxation, which may have begun from a structure that a learned potential had relaxed, that lies 10 meV per atom above the lowest state that a search of the orbitals finds."]}}